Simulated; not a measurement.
{"formula": "Na2MnCl6", "space_group": "R-3", "property": "refractive index and optical absorption", "method": {"name": "r²SCAN+U+rVV10 by independent particles, moved to HSE06's gap, without excitons, local fields, phonons or spin–orbit coupling", "program": "dft", "known_error": "We have no test on magnets, and in our tests on 54 other crystals with direct gaps over 1.2 eV, it missed the refractive index measured below the gap by 3% on average."}, "notes": ["In a magnet one shift for all transitions is crude, and those within an ion's own shell, which colour many such crystals, are missing. Local fields would lower the index and the absorption most for light polarised perpendicular to its layers. In our tests on four layered semiconductors, that index less the one within the layers was 0.2 to 0.6 too high, so a large birefringence may be half the real one, and a small one many times too small or of the wrong sign.", "The onsets share the error of HSE06's gap. In our tests on 44 magnetic insulators of 3d metals, HSE06 missed the measured gap, mostly an edge of absorption, by 0.7 eV on average, and was usually too wide.", "Coordinates of k are in the reciprocal axes of the conventional cell.", "The remaining notes are on the crystal's structure and ground state.", "In our tests on five chlorides and bromides, the gap in r²SCAN with a U was up to 1.5 eV too narrow.", "r²SCAN+U+rVV10 can choose the wrong magnetic order, or give one to a crystal that really has none."], "values": {"refractive_index_at_long_wavelengths": 2.06, "electronic_permittivity": 4.26, "refractive_index_at_589_nm": 2.44, "refractive_index_at_589_nm_by_polarisation": {"across c": 2.41, "along c": 2.5}, "birefringence_at_long_wavelengths": 0.019, "birefringence_at_589_nm": 0.088, "abbe_number": null, "onset_of_direct_absorption_at_1_per_μm_eV": 2.28, "onset_above_band_gap_eV": 0.32, "onset_of_direct_absorption_at_10_per_μm_eV": 2.42, "direct_absorption_at_589_nm_per_μm": 0, "efficiency_of_an_ideal_solar_cell_0.5_μm_thick_by_direct_absorption_percent": 13.9}, "structure": {"cell": {"a": 6.613, "c": 16.183}, "sites": [["Na", "6c", 0, 0, 0.299], ["Mn", "3a", 0, 0, 0], ["Cl", "18f", 0.0541, 0.307, 0.0818]], "relaxed_in": "r²SCAN+U+rVV10 (U = 1.7 eV on Mn)", "starting_structure": "a calculated one, made by putting other elements into a structure from the Materials Project or the Crystallography Open Database and relaxing it with the learned potential PET-OMat"}, "ground_state": {"method": "r²SCAN+U+rVV10", "program": "dft", "energy_above_hull_meV_per_atom": 14, "magnetic_order": "ferromagnetic"}, "notes_on_the_results": {"notes": ["Every transition is moved up by 0.82 eV, which makes the least direct gap 2.28 eV, as in HSE06. The band gap in HSE06 is 1.96 eV, and without phonons nothing is absorbed between the two.", "The transition across r²SCAN+U+rVV10's least direct gap, at a point near k = (0.45, −0.42, 0.91), is weak: its Kane energy 2|p|²/m is 0.18 eV, as a mean over polarisations (0.06 across c and 0.43 along c). The first transition at that point whose mean Kane energy is 1 eV or more lies 2.12 eV higher.", "The polarisations' onsets lie close together: their spread, from where one reaches 1 per μm to where all do, is 0.03 eV.", "Up to 9 eV, the mean ε₂, smoothed by 0.1 eV, has peaks of 5.9 at 2.7 eV, 5.8 at 4.7 eV and 1.8 at 6.8 eV.", "The mean index rises by 0.6370 from 656 to 486 nm, for an Abbe number of 2.3, which doesn't count, since the crystal absorbs at or near those wavelengths.", "Sunlight (AM1.5G) offers 15.5 mA/cm² above the band gap of 1.96 eV, of which a film 500 nm thick on a mirror, with no reflection at its front, absorbs 9.2 by direct transitions. With only the radiative loss of a perfect absorber with that gap, a film's efficiency would be 13.9%. With so indirect a gap a real film also absorbs with a phonon's help, as silicon does, and could be far more efficient.", "The remaining notes are on the crystal's structure and ground state.", "The crystal lies 14 meV per atom above another structure of this formula, one from Alexandria in space group P2_1/c."]}, "run_times": {"this_property": ["HSE06 single point with band energies (9 atoms, 50 k-points, bands at 3 k-points, spin-polarised): 19 s on 16 vCPUs (AMD EPYC).", "r²SCAN+U+rVV10 single point with independent-particle optics (9 atoms, 256 k-points, 83 bands, k·p interpolation between the k-points, spin-polarised): 25 s on 16 vCPUs (AMD EPYC).", "r²SCAN+U+rVV10 single point with independent-particle optics (9 atoms, 256 k-points, 1 k-point for the optics, 19 empty bands, spin-polarised): 32 s on 16 vCPUs (Intel Xeon).", "Together these used 20 vCPU-minutes."]}}